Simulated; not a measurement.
{"formula": "Cd4Te3Se", "space_group": "Pmm2", "property": "point defect", "of": {"defect": "Mn on Cd's site", "site": ["Cd", "1a", 0, 0, 0]}, "method": {"name": "r²SCAN+rVV10 supercell at one k-point, searched from several starting structures in PBEsol, corrected for its size, and set against HSE06's band edges", "program": "VASP 6.6.1, with our DFT code for the band edges and the permittivity, and pydefect 0.10.1 for the correction", "known_error": "Twenty-nine levels of Ti to Cu, nearly all in tetrahedral semiconductors, were 0.2 eV from measured ones on average, but both in gaps of over 3.5 eV were 0.8 too high; formation energies were 0.5 eV off for Schottky and Frenkel pairs, nearly all in halides, and a like calculation of neutral oxygen vacancies was 0.8 eV off."}, "notes": ["Charges from +3 to −1 were calculated, in a supercell of 48 atoms whose images lie 11.1 Å apart. There, at one mean-value k-point, away from Γ, VASP relaxed 29 defect structures with PBEsol, and then, with r²SCAN+rVV10, the best at each charge that the defect held. A relaxation stops, often at its first step in the second functional, once it is predicted to gain under 4 meV more in the first or 8 meV in the second, and that gain is counted. One that runs out of steps may have up to 50 meV left. The size correction (after Kumagai and Oba) uses a static permittivity of 10.4 to 10.5 by axis. Of three sites it is on the one that is lowest at a charge of +3, by 0.08 and 0.12 eV in PBEsol. Its other charges were started only there, and on another site its levels may differ.", "The remaining notes are on the crystal's structure and ground state.", "Without spin–orbit coupling, a narrow gap in r²SCAN+rVV10 of a compound of Sb, Te, Hg or Tl can be too wide as well as too narrow.", "With spin–orbit coupling a gap in r²SCAN+rVV10 is usually too narrow, so it needn't be nearer the real one than the gap without."], "caution": "Some of these results are doubtful; see the notes after them.", "structure": {"cell": {"a": 4.538, "b": 9.084, "c": 6.394}, "sites": [["Cd", "1a", 0, 0, 0], ["Cd", "1b", 0, 0.5, 0.0353], ["Cd", "2h", 0.5, 0.2618, 0.5], ["Te", "1c", 0.5, 0, 0.2603], ["Te", "2g", 0, 0.2581, 0.7595], ["Se", "1d", 0.5, 0.5, 0.2581]], "relaxed_in": "r²SCAN+rVV10", "starting_structure": "a calculated one from the Materials Project"}, "values": {"host_band_gap_eV": 1.39, "stable_charges": [0], "further_charges_may_be_stable": true, "transition_levels": [], "formation_energy_with_fermi_level_at_valence_band_top_eV": {"+2": 1.09, "+1": 0.55, "0": 0.33}, "formation_energy_with_fermi_level_in_mid_gap_eV": 0.33, "growth_for_these_energies": {"favours_the_defect": "most", "chemical_potentials_from_elements_at_0_K_eV": {"Mn": -0.41, "Cd": 0.0}, "in_equilibrium_with": ["the phases into which the crystal would decompose, in its place", "solid CdSe from the Materials Project", "solid MnSe from the Materials Project"]}, "unpaired_electrons": {"0": 5}}, "ground_state": {"method": "r²SCAN+rVV10", "program": "our DFT code", "energy_above_hull_meV_per_atom": 8, "magnetic_order": "none"}, "notes_on_the_results": {"notes": ["Aligned by the mean electrostatic potential, HSE06's valence-band top lies 0.22 eV below r²SCAN+rVV10's, and its conduction-band bottom 0.20 eV above r²SCAN+rVV10's, whose gap is 0.97 eV with the supercell's settings. These values leave out spin–orbit coupling, which narrows the ground state's gap by 0.21 eV. Unless it is said below, a deep level stays put while those edges move, so its depth changes by that edge's shift.", "The defect is neutral at every Fermi level, with no level in the gap. No positive state was found to be stable in the gap (though the crossing (+1/0) lies only 0.22 eV inside the valence band).", "At a charge of 0, with five unpaired electrons and 97% of the atoms' spin on one Mn, it has 4 Te at 2.72 Å, where Cd had 4 Te at 2.81 Å.", "These energies put the crystal 8 meV per atom above its competing phases of other formulas, which is within the functional's error, so it is taken as level with them, which narrows the chemical potentials' range or fixes them.", "Where Mn has a partly filled d or f shell, its levels are less sure, since r²SCAN misplaces such a shell. At a charge of +1 the defect misses being stable only because an empty level with a wide orbital is taken to move with the valence-band top. If that level is really the defect's own, the defect may turn positive in the gap after all.", "With the Fermi level at the valence-band top, the formation energy is 4.33 eV at a charge of −1. By these runs that charge is never stable, and in a larger cell the defect may not keep it.", "Elemental Mn is taken as antiferromagnetic, body-centred cubic δ-Mn. That came out below α-Mn, the real form at room temperature, in the collinear magnetic orders that we calculated.", "At a charge of +2 and +1, where it isn't stable, the last carriers may be the band's own, which only so small a cell holds near the defect. Only the nearest neighbours are listed, so longer bonds may be left out."]}, "run_times": {"this_property": ["Our DFT code, r²SCAN single point, 2 runs (8 atoms): 12 s (36 k-points) and 19 s (140 k-points) on 4 vCPUs.", "Our DFT code, r²SCAN single point with band energies, 3 runs (8 atoms): from 8 s (36 k-points, bands at 4 k-points) to 22 s (36 k-points, bands at 78 k-points) on 4 vCPUs, summing to 50 s.", "Our DFT code, HSE06 single point with band energies (8 atoms, 72 k-points, bands at 1 k-point): 98 s on 16 vCPUs (AMD EPYC).", "Our DFT code, r²SCAN DFPT Γ-point phonons, permittivity and Born charges with their ground state (8 atoms, 96 k-points, 350-point k-mesh for the density and further k-points of its own for the field's response): 18 min on 4 vCPUs (Intel Xeon 6975P-C).", "pydefect, finite-size charge corrections, 30 runs: 2 to 3 s each on 4 vCPUs, summing to 66 s.", "Its runs, timed or not, include those on the perfect crystal, and any on an element, but not those behind its hull of competing phases."]}}